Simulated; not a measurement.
{"formula": "YFeSn2", "space_group": "P-1", "property": "orbital make-up of the electronic states", "method": {"name": "r²SCAN, with Löwdin's projections of the states", "program": "our DFT code", "known_error": "In our tests on 61 crystals, our DFT code and VASP agreed within 0.05 eV on a centre and 1 point on a share nine times in ten, but another choice of orbitals often changes a share by 10 to 60% of itself, and typically moves a centre by 0.1 eV, or by 0.3 for an early metal's d and 0.7 for a metal's p."}, "notes": ["Our DFT code projects the states on free atoms' orbitals, made orthogonal by Löwdin's method, and our own script averages over energy, so counts and shares are approximate.", "A shell's centre is the mean energy of the middle 80% of its filled states, over all its element's atoms, and its marks are the means around their 10% and 90% points. Its count includes its share of the bonds, so a formally empty shell has one too.", "Energies are from the Fermi level, and states are counted down to −12 eV, or −17 for Y 4d, Sn 5s and Sn 5p. A shell may have gaps between its marks, so its centre is a mean and needn't be a level. Weight in a distant band can pull a mark far out, and the centre too.", "Densities of states are of both spins, and are converged to about 5%, except beside narrow peaks and in dips. Those at the Fermi level are averaged over about 0.1 eV, so beside a steep edge they take in its tail.", "The rest of the states lies in shells that aren't named, such as most elements' outer s, or in no orbital, as between the atoms. Most metals' empty p shells aren't projected on, so their neighbours' counts and shares take in part of that weight.", "The d shell of Y is wide enough to take in part of the neighbours' states, so its weight in the filled states and at the Fermi level can be too high.", "These states are calculated without spin–orbit coupling, which would split Sn 5p.", "The remaining notes are on the crystal's structure and ground state.", "r²SCAN puts the magnetic metals Cr, Fe and Co too low in energy beside many of their compounds, so one that has been made can seem unstable, most of all where that element is among its competing phases.", "r²SCAN can give a metal moments that are too large, or that the real one lacks, and can choose the wrong order."], "structure": {"cell": {"a": 4.399, "b": 4.544, "c": 9.437, "alpha": 82.76, "beta": 89.94, "gamma": 89.35}, "sites": [["Y", "2i", 0.247, 0.2077, 0.2607], ["Fe", "2i", 0.2281, 0.3283, 0.8475], ["Sn", "2i", 0.2466, 0.3375, 0.5811], ["Sn", "2i", 0.26, 0.7682, 0.9991]], "relaxed_in": "r²SCAN", "starting_structure": "a guess, made by putting other elements into a known structure and scaling its cell"}, "values": {"filled_shells": {"Y 4d": {"electrons_per_atom": 2.1, "centre_eV": -2.2, "lower_mark_eV": -6.8, "upper_mark_eV": -0.4}, "Fe 3d": {"electrons_per_atom": 6.8, "centre_eV": -2.34, "lower_mark_eV": -3.8, "upper_mark_eV": -0.5}, "Sn 5s": {"electrons_per_atom": 1.4, "centre_eV": -7.69, "lower_mark_eV": -9.9, "upper_mark_eV": -3.5}, "Sn 5p": {"electrons_per_atom": 2.9, "centre_eV": -2.91, "lower_mark_eV": -6.6, "upper_mark_eV": -0.8}}, "states_at_the_fermi_level_per_eV_per_atom": 0.27, "mean_states_per_eV_per_atom_in_ranges_from_the_fermi_level": {"−1.5 to 0 eV": 0.76, "−0.3 to 0 eV": 0.5, "0 to 0.3 eV": 0.36, "0 to 1.5 eV": 0.56}, "shares_at_the_fermi_level_percent": {"Fe 3d": 41, "Sn 5p": 25, "Y 4d": 24, "Sn 5s": 3, "the rest": 7}, "states_at_the_fermi_level_per_eV_per_atom_of_its_element": {"Y 4d": 0.26, "Fe 3d": 0.45, "Sn 5s": 0.016, "Sn 5p": 0.14}}, "ground_state": {"method": "r²SCAN", "program": "our DFT code", "energy_above_hull_meV_per_atom": 227, "magnetic_order": "antiferromagnetic"}, "notes_on_the_results": {"notes": ["Within 1.5 eV of the Fermi level the density of states, per eV and atom and averaged over about 0.1 eV, is highest (1.04) at −0.70 eV. Within 1.5 eV of the Fermi level it is lowest (0.25) at +0.05 eV.", "The remaining notes are on the crystal's structure and ground state.", "The crystal's relaxation began in space group Cmcm with 8 atoms in the primitive cell, and didn't keep that symmetry."]}, "run_times": {"this_property": ["Our DFT code, r²SCAN single point with density of states (16 atoms, 144 k-points, 847-point k-mesh for the density of states, spin-polarised): 2.6 min on 16 vCPUs (AMD EPYC)."]}}